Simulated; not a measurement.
{"formula": "Li2NpBr6", "space_group": "P-31c", "property": "relaxed structure and formation energy", "method": {"name": "r²SCAN+rVV10", "program": "dft", "known_error": "On compounds of Pa to Cm in our tests, with or without rVV10, it missed over 50 measured formation enthalpies by 0.07 to 0.08 eV per atom and 147 volumes by 2.2% on average."}, "notes": ["A learned potential took the relaxation's first steps, and DFT finished it. No distortion of lower symmetry was looked for, except any that an order of spins or orbitals brings, so the crystal may be unstable against one.", "The values with spin–orbit coupling rest on a further run, with no atom moved and the spins started along c. All the others leave it out. With Pa to Cm we haven't tested the coupling's effect on the formation energy against measurement, and it can differ much between functionals and between programs.", "The hull is built from a list of measured and predicted phases of these elements, in the same method. Most of those were relaxed by a learned potential and then loosely by DFT, which in a few left the potential's cell as it was.", "In our tests the cohesive energies of Th to Cm missed by up to 1 eV per atom.", "A label such as Li1 counts that element's sites, in the structure's order.", "The formation energy is relative to bcc Li, α-Np and solid Br₂.", "A partly filled 5f shell has several states in r²SCAN, and a calculation can end in one that is up to 0.1 eV per atom above the lowest, with another gap and another ranking of the magnetic orders.", "The moments on neptunium are the spins alone, without the orbital moment, which opposes the spin and is usually as large or larger. The real moments on neptunium, and their order, may be quite different, or they may vanish.", "Neptunium has no stable isotope, so this crystal is radioactive.", "Its gap is called direct or indirect in the zone of the magnetic cell, which is twice as large as the crystal's primitive cell and folds its bands. r²SCAN puts the filled 5f levels of neptunium too high and the empty ones too low, so the real gap may be much wider than r²SCAN's, as it was by 1.5 to 2 eV in our tests of three dioxides.", "With spin–orbit coupling a gap in r²SCAN+rVV10 is usually too narrow, so it needn't be nearer the real one than the gap without.", "r²SCAN+rVV10 can choose the wrong magnetic order, or give one to a crystal that really has none."], "values": {"formation_energy_eV_per_atom": -1.696, "energy_above_hull_meV_per_atom": 0, "cohesive_energy_eV_per_atom": 3.59, "band_gap_eV": 1.72, "gap_is_direct": false, "least_direct_gap_eV": 1.74, "density_g_per_cm3": 4.79, "volume_Å3_per_atom": 28.14, "magnetic_order": "antiferromagnetic", "kind_of_order_is_decided_in_this_method": true, "net_moment_μB_per_formula_unit": 0.0, "formation_energy_with_spin_orbit_eV_per_atom": -1.691, "band_gap_with_spin_orbit_eV": 1.5, "dimensions_of_bonding": 2, "is_polar": false, "nearest_neighbours_Å": {"Li–Br": 2.74, "Np–Br": 2.76}, "neighbours": {"Li1": "6 Br at 2.74 Å [LiBr₆ octahedron]", "Li2": "6 Br at 2.74 Å [LiBr₆ octahedron]", "Np": "6 Br at 2.76 Å [NpBr₆ octahedron]", "Br": "2 Li at 2.74 Å and 1 Np at 2.76 Å"}, "shortest_distances_of_other_pairs_Å": {"Li–Li": 3.94, "Li–Np": 3.94}, "lowest_mixture_of_other_formulas": [{"formula": "NpBr4", "space_group": "I4_1/a", "share_of_atoms": 0.556, "formation_energy_eV_per_atom": -1.599, "structure_is_by_analogy": true}, {"formula": "LiBr", "space_group": "Fm-3m", "share_of_atoms": 0.444, "formation_energy_eV_per_atom": -1.736, "structure_is_from": "the Materials Project"}], "energy_above_that_mixture_meV_per_atom": -36}, "structure": {"cell": {"a": 6.819, "c": 12.576}, "sites": [["Li", "2a", 0, 0, 0.25], ["Li", "2c", "1/3", "2/3", 0.25], ["Np", "2d", "2/3", "1/3", 0.25], ["Br", "12i", -0.0026, 0.3305, 0.627]], "relaxed_in": "r²SCAN+rVV10", "before_relaxation": {"source": "a guess, made by putting other elements into another crystal's structure, and relaxing or resizing it with learned potentials", "space_group": "P-31c", "cell": {"a": 6.946, "c": 13.548}, "sites": [["Li", "2a", 0, 0, 0.25], ["Li", "2c", "1/3", "2/3", 0.25], ["Np", "2d", "2/3", "1/3", 0.25], ["Br", "12i", 0.0001, 0.3336, 0.6376]]}}, "notes_on_the_results": {"notes": ["Through its 6 Br, each Li shares edges with 3 Li and 3 Np. Through its 6 Br, Np shares edges with 6 Li.", "The strongest bonds, judged by their lengths, form layers, and the shortest contact between those is Br–Br at 3.91 Å."]}, "run_times": {"relaxation_and_ground_state": ["The learned potential PET-OMat, first guess at the structure, which DFT may not use (18 atoms): 14 s on 4 vCPUs (AMD EPYC).", "r²SCAN+rVV10 single point, 11 runs (spin-polarised): from 38 s (18 atoms, 48 k-points, light settings) to 3.3 min (36 atoms, 50 k-points, light settings) on 16 vCPUs (Intel Xeon), summing to 14 min.", "r²SCAN+rVV10 single point, 4 runs (18 atoms, light settings): from 53 s (18 k-points) to 99 s (32 k-points, spin-polarised) on 4 vCPUs (Intel Xeon), summing to 5.3 min.", "r²SCAN+rVV10 relaxation, 5 runs (spin-polarised): from 33 s (18 atoms, 32 k-points, 2 steps) to 5.1 min (18 atoms, 32 k-points, 12 steps) on 16 vCPUs, summing to 15 min.", "r²SCAN+rVV10 single point with band energies, 3 runs (36 atoms, spin-polarised): from 4.7 min (48 k-points, bands at 50 k-points) to 6.7 min (48 k-points, bands at 24 k-points) on 16 vCPUs (Intel Xeon), summing to 16 min.", "r²SCAN+rVV10+SOC single point with band energies, 2 runs (36 atoms, 9 k-points): 12 min (bands at 7 k-points) and 2.3 h (with a search for the band edges over many further k-points) on 16 vCPUs (Intel Xeon).", "Together these used 52 vCPU-hours."]}}